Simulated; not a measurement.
{"subject": "A step of wet etching: the Si–O bond of Si(CH₂CH₂CF₃)(CH₃)₂–OSiH₃, attacked in water by water, helped by H₃PO₄, with 3 further water molecules", "context": "The cluster is a free molecule that stands for one site of a silylated oxide or low-k film, with no lattice to hold it. The etchant is met in hot phosphoric acid. Clusters and etchants are crossed systematically, so this needn't be a workable etch, and one step's rate isn't a film's etch rate.", "cluster_smiles": "C[Si:1](C)(CCC(F)(F)F)[O:2][SiH3]", "etchant_smiles": "[OH2:3].OP(O)(O)=O", "numbered_atoms": "1 is the centre, 2 leaves it, and 3 or an atom like it attacks. Protons on N, O, S and halogens are free to move, so the names are of the starting forms.", "total_charge": 0, "method": {"search": "A learned potential (OrbMol-v2), with a correction for the solvent that we fitted to DFT, searched at random for the complexes, intermediates and saddles, with protons passing directly or by way of the other molecules. It kept only paths on which the named etchant breaks the named bond, though a water may bind the centre too, and which leave the cluster's other bonds whole. So an attack by another of the molecules, on another bond or on a capping group may be faster. Most of that search ran on a quicker network that we taught to copy the potential, which then refined the lowest. All structures are closed shells, so no path by way of radicals, or of the solid's own electrons and holes, was searched.", "structures_and_vibrations": "B3LYP-D4 in PySCF, in a C-PCM continuum of water with SMD's radii (but at least 2 Å for metals), then converged the lowest candidates, followed each saddle downhill to both its ends by relaxations in short steps, and gave the vibrations, by differences of its forces. Its basis is def2-SVP on H to F, and def2-TZVP on heavier atoms without the main groups' f functions, with diffuse functions on N, chalcogens and halogens. Every structure, vibration and energy here is from DFT or beyond. ", "energies": "Final energies are single points by PySCF, in the def2-TZVPD basis with density fitting, in SMD's continuum of water at 25 °C, with SMD18's radii for Br and I and at least 2 Å for each metal. Elements past Kr have def2's scalar-relativistic core potentials, and there is no other relativity, no spin–orbit coupling and no counterpoise correction. The second continuum is C-PCM, with 1.2 times the van der Waals radii (1.32 Å for H, and at least 2.4 Å for metals) and no surface tensions. The values in a vacuum are on the same structures. There most ions with two or more negative charges don't bind their last electrons, which only the basis holds in. CCSD(T) is a composite estimate of its basis limit in a vacuum, with ωB97M-V's solvation energy added: Hartree–Fock in quadruple zeta, MP2's correlation extrapolated from triple and quadruple zeta (both by PySCF), and Psi4's DLPNO-CCSD(T) less its local MP2 in triple zeta, with its normal cut-offs, but for a tight one on pairs and looser ones on triples. The bases are jun-cc-pV(n+d)Z for H, B to F and Al to Cl, cc-pwCVnZ for the d block, and aug-cc-pwCVnZ less its highest diffuse shell for the heavier p block, with core potentials from Cu on. The d block's outer cores and the heavier p block's d shells are correlated, and other cores are frozen. On 14 small reactions of ours, the local approximation was 0.014 eV (0.6% of their mean size) from canonical CCSD(T) on average, and at most 0.04 eV (3%), and bound every complex a little too weakly.", "charges_and_bond_orders": "Charges, Wiberg's bond orders (both in intrinsic atomic orbitals) and frontier levels are ωB97M-V's in SMD. Atoms are numbered by their lines in that point's own structure, and angles are in degrees.", "free_energies": "A free energy adds to each method's energy the zero-point and thermal terms of a rigid rotor and harmonic oscillator, with Grimme's free-rotor entropy for soft modes, at 1 mol/L. Each state is the lowest arrangement that was found for it, with no symmetry number or entropy of conformers, so values are for one bond. Changes of conformer and of hydrogen bonds, the moves of protons away from an intermediate's centre or within the reactants' and products' complexes, and a metal's uptake of water are all taken to be fast.", "barriers_and_rates": "The barrier is the largest rise in free energy along the path, from the separate reactants, their complex, or any intermediate that is reached before that rise's top. B3LYP-D4, with estimated thermal terms, judges which minima off the path are so reached. But where such a minimum seemed deep enough to raise the barrier, and its way in lay within about 30 kJ/mol of that top, ωB97M-V at 25 °C settles it for all methods. Every method's barrier is along the path that is lowest by ωB97M-V, which needn't be its own lowest. Rates are Eyring's, with no tunnelling or recrossing. The continuum is that of pure water at 25 °C at every temperature, which is a rough stand-in for a hot or concentrated bath, and its own entropy is counted in the energy. Bringing molecules together costs a gas's entropy here, so a barrier from the separate reactants probably grows too fast with temperature, by roughly 15 kJ/mol in 100 K, and these rates give no reliable activation energy."}, "known_errors": "These calculations missed their check against measurements, in every method. On 31 measured rates of molecules in water, ωB97M-V's barriers are 13 kJ/mol (17%) off on average, which is over a hundredfold in rate. It orders 49 of 53 clearly different pairs of molecules' rates rightly, but its differences are about as far off as the measured ones are large. Against 19 etch rates of Si, Ge and their compounds, each taken as one site's barrier, it's 27 kJ/mol (30%) off, and orders only 16 of 21 clear pairs rightly, so it doesn't predict selectivities. Its 22 activation energies are 30 kJ/mol (51%) too low on average. No molecule tested an oxidation, fluoride's attack on Si, or any bond of Si or Ge but Si–O, and nothing tested HfO₂, ZrO₂, a low-k film or any III–V compound but AlN. For Si–O bonds, ωB97M-V's barriers are 13 kJ/mol (19%) too high on average for four methylsiloxanes with H₃O⁺ and OH⁻, but 30 (30%) too low against six etch rates of silica. Water's own path also runs in such a bath, so a barrier above water's doesn't mean that this etchant slows the step. In our own tests, three new searches in place of the one, with an earlier and less thorough way of following them up, moved 102 barriers by 4 kJ/mol (6%) on average, 13 of them by over 10, and by at most 26. Converging and vibrating the structures again in a triple-zeta basis on every atom moved 21 smaller cases' barriers by 1.2 kJ/mol (1.4%) on average, and by at most 4. The forces leave out the grid's response. Adding it, on a finer grid, moved 34 structures' free energies by 0.3 kJ/mol on average (0.4% of a typical barrier), and by at most 3.", "separate_reactants": {"about": "The zero of every level is the cluster alone at 1 mol/L, and the etchant together with its waters at 1 mol/L, each in the continuum.", "cluster": {"centre": "Si2", "centre's_charge": 1.59, "centre's_neighbours": [{"atoms": "Si2–O10", "group": "O(Si), which leaves", "length_ang": 1.668, "bond_order": 0.71, "charge": -1.0, "hydrogen_bonds_accepted": 0}, {"atoms": "Si2–C1", "group": "CH₃", "length_ang": 1.86, "bond_order": 0.84, "charge": -0.91, "angle_from_the_leaving_atom": 107}, {"atoms": "Si2–C3", "group": "CH₃", "length_ang": 1.861, "bond_order": 0.84, "charge": -0.91, "angle_from_the_leaving_atom": 109}, {"atoms": "Si2–C4", "group": "CH₂(C)", "length_ang": 1.877, "bond_order": 0.78, "charge": -0.72, "angle_from_the_leaving_atom": 108}], "highest_filled_eV": -10.181, "lowest_empty_eV": 0.94}, "etchant_with_its_waters": {"molecules": "H₃PO₄ + 4 H₂O", "highest_filled_eV": -11.133}}, "mechanism": "direct: no adduct of the new group was found to lie on the path", "lowest_path_found": [{"point": "the reactants' complex", "molecules": "Si₂C₅H₁₃OF₃ + H₃PO₄ + 4 H₂O", "free_energy_at_25_C_kJ_per_mol": {"ωB97M-V": 22.5, "PBE0-D3(BJ)": 21.2, "r²SCAN-D4": 20.3, "LC-ωPBE-D3(BJ)": 23.0, "ωB97M-V in C-PCM": 32.7}, "energy_without_thermal_terms_by_ωB97M-V_kJ_per_mol": -42.2, "centre": "Si2", "centre's_charge": 1.57, "centre's_neighbours": [{"atoms": "Si2–O10", "group": "O(Si), which leaves", "length_ang": 1.686, "bond_order": 0.68, "charge": -0.98, "hydrogen_bonds_accepted": 1}, {"atoms": "Si2–C1", "group": "CH₃", "length_ang": 1.858, "bond_order": 0.85, "charge": -0.9, "angle_from_the_leaving_atom": 107}, {"atoms": "Si2–C3", "group": "CH₃", "length_ang": 1.861, "bond_order": 0.85, "charge": -0.91, "angle_from_the_leaving_atom": 108}, {"atoms": "Si2–C4", "group": "CH₂(C)", "length_ang": 1.873, "bond_order": 0.79, "charge": -0.71, "angle_from_the_leaving_atom": 106}], "imaginary_modes_counted_as_real_per_cm": ["2i"]}, {"point": "saddle 1", "what": "Between the two ends of its descents, Si2–O19 forms, Si2–O10 breaks, H36 moves from O13 to O10 and H42 moves from O19 to O18.", "unstable_mode_per_cm": "65i", "that_mode_mostly_changes": ["Si2–O10"], "free_energy_at_25_C_kJ_per_mol": {"ωB97M-V": 102.1, "PBE0-D3(BJ)": 105.8, "r²SCAN-D4": 104.8, "LC-ωPBE-D3(BJ)": 104.2, "ωB97M-V in C-PCM": 114.8}, "energy_without_thermal_terms_by_ωB97M-V_kJ_per_mol": 29.9, "centre": "Si2", "centre's_charge": 1.5, "centre's_neighbours": [{"atoms": "Si2–O10", "group": "OH(Si), which leaves", "length_ang": 2.257, "bond_order": 0.22, "charge": -0.88, "hydrogen_bonds_accepted": 0}, {"atoms": "Si2–C1", "group": "CH₃", "length_ang": 1.865, "bond_order": 0.88, "charge": -0.88, "angle_from_the_leaving_atom": 86}, {"atoms": "Si2–C3", "group": "CH₃", "length_ang": 1.861, "bond_order": 0.88, "charge": -0.88, "angle_from_the_leaving_atom": 88}, {"atoms": "Si2–C4", "group": "CH₂(C)", "length_ang": 1.879, "bond_order": 0.83, "charge": -0.68, "angle_from_the_leaving_atom": 87}, {"atoms": "Si2–O19", "group": "OH₂", "length_ang": 1.904, "bond_order": 0.43, "charge": -0.7, "hydrogen_bonds_accepted": 0, "angle_from_the_leaving_atom": 177}], "other_changing_bonds": [{"atoms": "O10–H36", "length_ang": 1.025, "bond_order": 0.65}, {"atoms": "O13–H36", "length_ang": 1.527, "bond_order": 0.18}, {"atoms": "O18–H42", "length_ang": 1.506, "bond_order": 0.2}, {"atoms": "O19–H42", "length_ang": 1.036, "bond_order": 0.63}]}, {"point": "the products' complex", "molecules": "SiC₅H₁₁OF₃ + H₃PO₄ + SiH₄O + 3 H₂O", "free_energy_at_25_C_kJ_per_mol": {"ωB97M-V": 34.7, "PBE0-D3(BJ)": 29.4, "r²SCAN-D4": 27.4, "LC-ωPBE-D3(BJ)": 36.9, "ωB97M-V in C-PCM": 37.1}, "energy_without_thermal_terms_by_ωB97M-V_kJ_per_mol": -30.8, "centre": "Si2", "centre's_charge": 1.59, "centre's_neighbours": [{"atoms": "Si2–O10", "group": "OH(Si), which leaves", "length_ang": 7.216, "bond_order": 0, "charge": -0.91, "hydrogen_bonds_accepted": 1}, {"atoms": "Si2–C1", "group": "CH₃", "length_ang": 1.861, "bond_order": 0.85, "charge": -0.91}, {"atoms": "Si2–C3", "group": "CH₃", "length_ang": 1.859, "bond_order": 0.85, "charge": -0.91}, {"atoms": "Si2–C4", "group": "CH₂(C)", "length_ang": 1.878, "bond_order": 0.78, "charge": -0.72}, {"atoms": "Si2–O12", "group": "OH", "length_ang": 1.687, "bond_order": 0.71, "charge": -0.86, "hydrogen_bonds_accepted": 1}]}], "barrier": {"at_25_C_kJ_per_mol": {"ωB97M-V": 102.1, "PBE0-D3(BJ)": 105.8, "r²SCAN-D4": 104.8, "LC-ωPBE-D3(BJ)": 104.2, "ωB97M-V in C-PCM": 114.8}, "range_over_the_methods_kJ_per_mol": 12.7, "that_range_as_percent_of_ωB97M-V's_barrier": 12, "by_ωB97M-V_it_runs": "from the separate reactants to saddle 1", "its_parts_by_ωB97M-V_kJ_per_mol": {"energy_in_a_vacuum": 42.2, "the_continuum": -12.3, "zero_point_energy": 10.3, "thermal_enthalpy": -1.7, "minus_T_times_entropy": 63.6}, "the_same_rise_by_the_structures'_B3LYP-D4_kJ_per_mol": 108.8}, "rates": [{"celsius": 25, "barrier_by_ωB97M-V_kJ_per_mol": 102.1, "log10_of_the_rate_per_second_with_1_mol_per_L_of_etchant": {"ωB97M-V": -5.1, "PBE0-D3(BJ)": -5.7, "r²SCAN-D4": -5.6, "LC-ωPBE-D3(BJ)": -5.5, "ωB97M-V in C-PCM": -7.3}, "log10_of_the_dilute_rate_constant_from_the_separate_reactants_by_ωB97M-V_L_per_mol_s": -5.1}, {"celsius": 80, "barrier_by_ωB97M-V_kJ_per_mol": 114.2, "log10_of_the_rate_per_second_with_1_mol_per_L_of_etchant": {"ωB97M-V": -4.0, "PBE0-D3(BJ)": -4.6, "r²SCAN-D4": -4.4, "LC-ωPBE-D3(BJ)": -4.3, "ωB97M-V in C-PCM": -5.9}}, {"celsius": 160, "barrier_by_ωB97M-V_kJ_per_mol": 131.8, "log10_of_the_rate_per_second_with_1_mol_per_L_of_etchant": {"ωB97M-V": -2.9, "PBE0-D3(BJ)": -3.4, "r²SCAN-D4": -3.3, "LC-ωPBE-D3(BJ)": -3.2, "ωB97M-V in C-PCM": -4.5}}], "net_reaction": {"about": "That bond's reaction with the neutral reagent, between separate molecules in the continuum with no explicit water, each at 1 mol/L but for water, which is pure. Against eight measured equilibria, ωB97M-V's net reactions are 28 kJ/mol (109%) too favourable for the four in which HF replaces a borate's OH, and 6 (47%) off on average for the rest.", "smiles": "C[Si](C)(CCC(F)(F)F)O[SiH3] + O >> C[Si](C)(O)CCC(F)(F)F + O[SiH3]", "free_energy_at_25_C_kJ_per_mol": {"ωB97M-V": 9.0, "PBE0-D3(BJ)": 10.0, "r²SCAN-D4": 8.2, "LC-ωPBE-D3(BJ)": 11.9, "CCSD(T)": 10.8, "ωB97M-V in C-PCM": 9.5}, "energy_without_thermal_terms_by_ωB97M-V_kJ_per_mol": 23.0}, "other_saddles_or_held_points": {"about": "These are the structures' own B3LYP-D4 energies, with no thermal terms, above the reactants' complex. None is on the paths above.", "list": [{"between": ["the products' complex", "an adduct"], "is_a_saddle": true, "energy_kJ_per_mol": 96.9, "changing_bonds_ang": ["Si–O 2.29", "O–H 1.05", "O–H 1.48"]}]}, "starts_in_the_search": 8030, "series": ["Si(CH₃)₂R–OSiH₃, in which what changes is the group R on the centre", "Si(CH₂CH₂CF₃)(CH₃)₂–OSiH₃ with each etchant"], "structures_ang": {"the separate cluster": ["C 1.300 1.861 0.999", "Si 1.043 0.350 -0.054", "C 2.277 0.244 -1.443", "C -0.697 0.297 -0.756", "C -1.802 0.377 0.301", "C -3.194 0.313 -0.276", "F -3.443 -0.852 -0.925", "F -4.148 0.423 0.682", "F -3.440 1.302 -1.170", "O 1.231 -0.974 0.943", "Si 1.096 -2.605 1.020", "H 1.155 2.775 0.399", "H 2.322 1.883 1.412", "H 0.588 1.888 1.839", "H 3.309 0.241 -1.055", "H 2.130 -0.675 -2.035", "H 2.170 1.107 -2.121", "H -0.795 -0.633 -1.342", "H -0.792 1.131 -1.472", "H -1.748 1.317 0.871", "H -1.731 -0.449 1.026", "H 2.011 -3.254 0.046", "H -0.296 -3.029 0.720", "H 1.455 -3.039 2.391"], "the reactants' complex": ["C 3.863 -0.806 0.603", "Si 2.236 -1.367 -0.097", "C 2.305 -3.100 -0.772", "C 1.628 -0.144 -1.378", "C 0.311 -0.539 -2.053", "C -0.256 0.541 -2.939", "F -1.418 0.151 -3.535", "F 0.577 0.897 -3.947", "F -0.545 1.678 -2.265", "O 1.118 -1.331 1.164", "Si -0.058 -2.323 1.778", "O -5.314 1.185 -0.311", "O -1.739 0.358 0.758", "P -2.162 1.681 1.487", "O -3.619 1.820 1.742", "O -1.347 1.651 2.830", "O -1.652 2.897 0.628", "O 1.182 1.112 2.421", "O -3.296 -0.436 -1.132", "O 0.930 3.166 0.604", "H 4.637 -0.800 -0.181", "H 3.786 0.212 1.017", "H 4.195 -1.482 1.408", "H 3.005 -3.144 -1.622", "H 2.654 -3.812 -0.006", "H 1.318 -3.435 -1.130", "H 2.423 -0.012 -2.132", "H 1.518 0.824 -0.863", "H 0.434 -1.431 -2.686", "H -0.472 -0.765 -1.315", "H -0.673 -1.636 2.933", "H 0.561 -3.593 2.232", "H -1.077 -2.633 0.750", "H -4.761 1.492 0.449", "H -5.468 1.977 -0.848", "H -2.322 0.056 -0.026", "H -0.642 2.999 0.556", "H -0.361 1.444 2.740", "H 1.803 1.100 3.165", "H 1.214 0.213 2.015", "H -2.973 -0.211 -2.018", "H -4.090 0.140 -0.978", "H 1.193 2.429 1.203", "H 1.354 2.976 -0.247"], "saddle 1": ["C 2.926 -1.634 0.570", "Si 1.617 -0.543 -0.188", "C 1.547 -0.376 -2.041", "C 0.207 0.130 0.855", "C 0.546 0.214 2.347", "C -0.582 0.761 3.183", "F -0.250 0.846 4.493", "F -1.703 0.002 3.123", "F -0.958 2.015 2.808", "O 0.408 -2.437 -0.392", "Si 0.215 -3.682 0.698", "O -1.052 2.749 -1.516", "O -1.644 -2.034 -1.853", "P -2.457 -0.770 -1.921", "O -3.007 -0.439 -0.465", "O -3.767 -1.200 -2.763", "O -1.833 0.447 -2.542", "O 1.479 3.214 -0.687", "O 2.602 1.065 0.075", "O -2.939 2.063 0.351", "H 3.098 -2.522 -0.055", "H 2.629 -1.974 1.575", "H 3.881 -1.098 0.674", "H 1.003 -1.187 -2.539", "H 2.580 -0.360 -2.426", "H 1.078 0.582 -2.313", "H -0.026 1.135 0.470", "H -0.692 -0.478 0.708", "H 0.782 -0.775 2.767", "H 1.414 0.865 2.533", "H 0.124 -3.140 2.075", "H 1.379 -4.592 0.610", "H -1.030 -4.411 0.361", "H -1.292 1.875 -1.939", "H -1.341 3.431 -2.141", "H -0.407 -2.248 -0.984", "H -2.983 0.527 -0.177", "H -4.374 -0.462 -2.939", "H 1.387 3.840 0.049", "H 0.551 3.030 -0.997", "H 3.529 1.078 -0.218", "H 2.160 1.951 -0.229", "H -2.551 2.088 1.240", "H -2.250 2.455 -0.239"], "the products' complex": ["C -0.913 3.437 -2.933", "Si -1.373 1.840 -2.095", "C -3.081 1.253 -2.533", "C -0.083 0.532 -2.485", "C -0.327 -0.811 -1.792", "C 0.709 -1.860 -2.101", "F 0.767 -2.181 -3.418", "F 0.466 -3.020 -1.440", "F 1.966 -1.486 -1.752", "O 1.822 -2.600 2.611", "Si 2.334 -3.867 1.675", "O -1.416 2.088 -0.426", "O -2.008 0.293 1.328", "P -0.788 0.007 2.270", "O -0.332 1.381 2.898", "O 0.342 -0.691 1.577", "O -1.426 -0.795 3.437", "O 0.050 -2.468 4.673", "O 2.376 0.754 0.437", "O 0.779 2.830 0.991", "H 0.076 3.788 -2.594", "H -1.651 4.225 -2.714", "H -0.869 3.301 -4.026", "H -3.346 0.343 -1.970", "H -3.833 2.027 -2.308", "H -3.143 1.018 -3.608", "H 0.903 0.938 -2.198", "H -0.063 0.404 -3.581", "H -0.327 -0.703 -0.698", "H -1.296 -1.246 -2.080", "H 3.167 -3.387 0.545", "H 1.186 -4.637 1.133", "H 3.140 -4.737 2.561", "H -0.617 2.483 0.003", "H -1.822 0.988 0.602", "H 1.672 0.170 0.806", "H 1.497 2.200 0.706", "H 1.288 -1.870 2.184", "H -0.816 -1.449 3.955", "H 0.465 -2.086 5.462", "H 2.434 0.511 -0.500", "H 0.788 -2.624 4.032", "H 1.189 3.698 1.121", "H 0.113 2.008 2.246"]}, "run_times": ["search by a learned potential (OrbMol-v2) plus a model of solvation (44 atoms): 1,225 s on 32 vCPUs (AMD EPYC).", "convergence of saddles, with the descents to their ends, by B3LYP-D4 in C-PCM water, in PySCF, 3 runs (44 atoms): 3,009 to 4,872 s each on 16 vCPUs (AMD EPYC, Intel Xeon).", "relaxation of the lowest candidates by B3LYP-D4 in C-PCM water, in PySCF, 2 runs (44 atoms): 1,489 to 2,512 s each on 16 vCPUs (AMD EPYC, Intel Xeon).", "vibrations by B3LYP-D4 in C-PCM water, in PySCF, 6 runs (44 atoms): 1,774 to 3,030 s each on 32 vCPUs (AMD EPYC, Intel Xeon).", "search by a learned potential (OrbMol-v2) plus a model of solvation, 3 runs (20 to 24 atoms): 64 to 636 s each on 16 vCPUs (AMD EPYC, Intel Xeon).", "relaxation of the lowest candidates by B3LYP-D4 in C-PCM water, in PySCF, 3 runs (20 to 24 atoms): 182 to 624 s each on 8 vCPUs (AMD EPYC).", "vibrations by B3LYP-D4 in C-PCM water, in PySCF, 3 runs (20 to 24 atoms): 343 to 483 s each on 16 vCPUs (AMD EPYC, Intel Xeon).", "search by a learned potential (OrbMol-v2) plus a model of solvation, 2 runs (3 to 6 atoms): 10 to 18 s each on 4 vCPUs (AMD EPYC).", "relaxation of the lowest candidates by B3LYP-D4 in C-PCM water, in PySCF, 2 runs (3 to 6 atoms): 17 s each on 4 vCPUs (AMD EPYC).", "vibrations by B3LYP-D4 in C-PCM water, in PySCF, 2 runs (3 to 6 atoms): 7 to 21 s each on 4 vCPUs (AMD EPYC).", "def2-TZVPD single points in PySCF, in four functionals in SMD water, and in ωB97M-V also in C-PCM and a vacuum, 3 runs (44 atoms): 1,309 to 1,456 s each on 16 vCPUs (AMD EPYC, Intel Xeon).", "def2-TZVPD single points in PySCF, in four functionals in SMD water, and in ωB97M-V also in C-PCM and a vacuum, 5 runs (3 to 24 atoms): 18 to 743 s each on 4 vCPUs (AMD EPYC, Intel Xeon)."]}